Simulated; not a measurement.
{"formula": "Ba4BiSbO", "space_group": "I4mm", "property": "Bader charges", "method": {"name": "r²SCAN+rVV10, with Bader's analysis of the density", "program": "our DFT code", "known_error": "In our tests on over 100 crystals, our DFT code's and VASP's mean charges of an element differed by 0.01 e in the median, and by about 0.3 e at most, in perchlorates, where our DFT code's match a calculation with all the electrons."}, "notes": ["Sites are numbered by element in the order of the structure's list, and are given only where an element's atoms differ by 0.05 e or more.", "A Bader charge is not an oxidation state: in a salt it's usually smaller, and in an alloy it also counts how the atoms share the space.", "Our own script averages the atoms' charges, and gives any maximum of the density on a bond between two like atoms of a non-metal or metalloid to those atoms.", "The values leave out spin–orbit coupling.", "The remaining notes are on the crystal's structure and ground state.", "The ground state's two gaps alone don't show whether spin–orbit coupling has inverted the bands.", "Without spin–orbit coupling, the gap in r²SCAN+rVV10 of a compound of Pb, Bi or Po can be far wider than the real one, as it is in PbTe and Bi₂Te₃.", "With spin–orbit coupling a gap in r²SCAN+rVV10 is usually too narrow, unless the bands are inverted, so it needn't be nearer the real one than the gap without."], "caution": "The crystal's structure or ground state is in some doubt; see the notes after the results.", "values": {"mean_charges_e": {"Ba": 1.31, "Bi": -1.88, "Sb": -1.88, "O": -1.47}, "charges_of_unlike_sites_e": {"Ba1": 1.35, "Ba2": 1.3, "Ba3": 1.3}, "mean_basin_volumes_Å3": {"Ba": 29.9, "Bi": 62.4, "Sb": 57.4, "O": 17.3}}, "structure": {"cell": {"a": 5.237, "c": 18.7}, "sites": [["Ba", "2a", 0, 0, 0], ["Ba", "2a", 0, 0, 0.3462], ["Ba", "4b", 0, 0.5, 0.1625], ["Bi", "2a", 0, 0, 0.8028], ["Sb", "2a", 0, 0, 0.5291], ["O", "2a", 0, 0, 0.1426]], "relaxed_in": "r²SCAN+rVV10", "starting_structure": "a calculated one from the Open Quantum Materials Database"}, "ground_state": {"method": "r²SCAN+rVV10", "program": "our DFT code", "energy_above_hull_meV_per_atom": 0, "magnetic_order": "none"}, "notes_on_the_results": {"notes": ["The remaining notes are on the crystal's structure and ground state.", "The crystal's relaxation moved far from the starting structure."]}, "run_times": {"this_property": ["Our DFT code, r²SCAN+rVV10 single point with Bader charges (7 atoms, 147 k-points): 36 s on 4 vCPUs (AMD EPYC)."]}}